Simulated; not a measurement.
{"formula": "Ca3Au3In", "space_group": "Pnma", "property": "surface energy and work function", "of": {"face": "(1 0 0)", "terminations": ["Ca, with Ca at 0.38 Å and In at 1.24 Å beneath it as cut", "Ca, with Au at 0.14 Å beneath it as cut"]}, "method": {"name": "r²SCAN on a slab", "program": "dft", "known_error": "In our r²SCAN tests, work functions were 0.2 eV too low on average and up to 0.7 (37 faces of 16 crystals), and five elements' mean surface energies within 21% of measurement; compounds' are untested."}, "notes": ["The surface stress is rough: in our test on one face of a metal, it went from 0.8 to 1.9 N/m with the mesh and the thickness.", "The cut breaks 19.5 Ca–Au (3.07 to 3.24 Å), 7.3 Ca–Ca (3.65 to 3.75 Å), 4.9 Ca–In (3.56 Å) and 2.4 Au–In (2.82 Å) bonds per nm², for the two new faces together.", "The slab's two sides differ, so its energy and stress are their means, and any pair of numbers is in the order of the terminations.", "The slab is bare and stoichiometric. A learned potential (PET-OMat) chose its cut and starting positions, from which r²SCAN relaxed it, with its middle held. A reconstruction may have been missed, and no other thickness was tried.", "The values leave out spin–orbit coupling."], "values": {"mean_surface_energy_J_per_m2": 0.83, "work_function_eV": [2.57, 3.1], "mean_tensile_surface_stress_averaged_over_directions_N_per_m": 0.2, "outer_atoms_move_out_from_slab_middle_A": [{"Ca": -0.22}, {"Ca": -0.1}]}, "structure": {"cell": {"a": 16.658, "b": 4.577, "c": 8.961}, "sites": [["Ca", "4c", 0.0563, 0.25, 0.2495], ["Ca", "4c", 0.1333, 0.25, 0.8686], ["Ca", "4c", 0.3441, 0.25, 0.0245], ["Au", "4c", 0.0298, 0.25, 0.5845], ["Au", "4c", 0.2385, 0.25, 0.3254], ["Au", "4c", 0.452, 0.25, 0.532], ["In", "4c", 0.2923, 0.25, 0.6351]], "relaxed_in": "r²SCAN", "starting_structure": "a calculated one from the Materials Project", "slab": {"atoms": 28, "thickness_A": 16.7, "surface_cell": {"a": 4.58, "b": 8.96, "gamma": 90.0}}}, "ground_state": {"method": "r²SCAN", "program": "dft", "energy_above_hull_meV_per_atom": 0, "magnetic_order": "none"}, "notes_on_the_results": {"notes": ["Another cut of this face gives 0.83 J/m², as the mean of its two sides.", "Another cut of this face gives 0.92 J/m²."]}, "run_times": {"this_property": ["The learned potential PET-OMat, first guess at the structure, which DFT may not use (28 atoms): 8 s on 4 vCPUs (AMD EPYC).", "The learned potential PET-OMat, screening and relaxations of candidate slabs, 4 runs: from 69 s (at most 112 atoms, 1 face) to 5.7 min (at most 112 atoms, 12 faces) on 16 vCPUs (AMD EPYC), summing to 10 min.", "r²SCAN relaxation in a fixed cell, 8 runs (cell with vacuum): from 58 s (28 atoms, 40 k-points, 4 steps) to 3.7 min (56 atoms, 16 k-points, 5 steps) on 16 vCPUs (AMD EPYC), summing to 16 min.", "r²SCAN single point, 11 runs: from 65 s (28 atoms, 84 k-points, cell with vacuum) to 2.5 min (56 atoms, 48 k-points, cell with vacuum) on 16 vCPUs (AMD EPYC), summing to 19 min.", "Together these used 12 vCPU-hours.", "These runs were for 8 cuts of its faces together."]}}